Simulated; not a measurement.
{"property": "capture of carriers at a defect's level", "host": "α-Al₂O₃", "formula": "Al2O3", "space_group": "R-3c", "defect": "C on a site of Al next to C on a site of O", "symbol": "C_Al–C_O", "level": "(+3/+2)", "method": "Every value is calculated by DFT, and not measured, in our plane-wave PAW DFT code. Each is under its method's name: the screened hybrid HSE06; DD-r²SCAN, which is r²SCAN with a share of 1/ε∞ = 0.322 of unscreened exact exchange; the middle-range hybrid HISS; or plain r²SCAN, whose gap is too narrow. The cell has 190 sites, on r²SCAN's lattice, with one mean-value k-point and smooth cutoffs centred on 510 eV (HSE06 and HISS) and 540 eV (DD-r²SCAN and r²SCAN). Each charge's start came from a search of many sites, shapes and spins in r²SCAN and HSE06, on an earlier build. HSE06 relaxed those starts. To find two states that a downhill path joins, one charge's structure is then given the other charge and relaxed. Each method relaxed both states at those spins, and followed each along the line through the minima, with closed shells kept unpolarised. Lower electronic states were searched for at both minima's structures, and not at the other points. The points take a looser SCF tolerance than the default, which moved a test's energy by under 0.2 meV. Where the carrier leaves its orbital on the defect, the difference of the two curves is extended as a straight line. Levels have Kumagai and Oba's correction (Phys. Rev. B 89, 195205), and count from that method's own band edges. The ions beyond the cell are added, as a second vibration that a point charge displaces, to the relaxation energies, Huang–Rhys factors, light, barriers and cross-sections. Cross-sections follow Alkauskas, Yan and Van de Walle (Phys. Rev. B 90, 075202), on each method's anharmonic curves. All take HSE06's electron–phonon coupling with the bands within 26 meV of the edge, uncorrected for the cell's charge, and a point charge's Sommerfeld factor at HSE06's harmonic mean mass. That analysis is by our own code. There is no spin–orbit coupling, dispersion term, vibrational entropy or narrowing of the gap by vibrations.", "lab_check": {"result": "This kind missed most of the marks that were set before it was compared with measurements. Only its levels passed. The figures are HSE06's, mostly for Si, Ge and GaN, and no gate oxide or silicon nitride was checked.", "levels": "Passed in HSE06 and DD-r²SCAN, and missed in the other two. 55 of 57 were found, and missed by 0.13 eV on average (10% of the gap), and by up to 0.67. DD-r²SCAN's missed by 0.13, HISS's by 0.18 and r²SCAN's by 0.28. Differences within a host missed by 0.14 eV, which is 90% of their mean size, though those over 0.2 eV had the right sign in 93% of pairs. The only three in oxides (Ga₂O₃ and ZnO) were all about 0.4 eV too shallow (34 to 71% of their depth). HSE06's gaps of GaN and AlN are 8% too narrow, and the other hybrids' 5 to 16% too wide. Oxides' gaps may be further off.", "relaxation_energies": "Missed. 20 were too large by 0.17 eV on average (53% of the measured mean), as an offset and not a factor, and the other hybrids' were larger still. In GaN about 0.07 eV of that comes from how the measured ones are defined. Changes within a host were good to 28%, and those over 0.1 eV had the right sign in 96% of pairs. Ten phonon energies were 37% too low, largely as they leave out the ions beyond the cell.", "light": "Missed. All 16 energies were too low, by 0.45 eV on average (17%; DD-r²SCAN's missed by 12% and HISS's by 11%) and by up to 1.3 in ZnO, though changes over 0.2 eV within a host all had the right sign. Ten widths in GaN were within 11% on average, but their order was unreliable.", "cross_sections": "Missed badly. 30 of 44 got a value. The 16 that release under three times their relaxation energy were off by a median factor of 10, and by up to 10⁵. The other 14 were off by a median factor of about 6,000, and by up to 10¹⁰ or more, nearly all too low, as were all 7 at attractive centres.", "barriers": "Missed. The cross-sections' own had a value for only 11, which missed by 0.02 eV on average, or as much as their size. Of the 16 classical barriers on the curves, 8 were under 0.1 eV, and the rest were 0.12 to 2.3 eV. So a high barrier or a small cross-section here doesn't show that the real capture is slow."}, "known_error": "A random sample, of 69 levels of 25 defects, was repeated in HSE06 in a cell about twice as large, at one k-point. In gaps over 2 eV the levels moved by 0.3% of the gap on average, the relaxation energies by 1.5% of their mean and the barriers by 5% of theirs. In narrower gaps those were 1.3%, 7% and 27%, the last mostly in a few cases. Cross-sections typically moved under twofold, but at worst by over 10⁵ (in Ge). By the later, fuller set of those repeats, about one in nine distances between the minima, and one in seven Huang–Rhys factors, moved by 10% or more. Searching 26 crossings in all coordinates changed their barriers by about 20% of their mean, and lowered 5 by over 0.1 eV. In a small cell, VASP's HSE06 repeated 172 sums of the two relaxation energies to 0.3% of their mean in the wider gaps, and to 0.5% in the narrower. In one more it ended in another electronic state, and was 55% higher. A barrier that rests on an extended curve is rough. Searching 61 defects again, with three times the random moves, found a lower state at 7 of their 183 stable charges (4%).", "definitions": "Q is the mass-weighted distance along the straight line from the higher charge's minimum (x = 0) to the lower's (x = 1). A charge's relaxation energy is its energy at the other's structure above its own minimum. Its phonon energy is from the cell's curvature along Q about that minimum, and its Huang–Rhys factor counts the phonons in its relaxation. A barrier on the curves is the least classical energy at which the two states meet, with the carrier at its band's edge. Tunnelling or a crossing off the line can make a real activation energy far lower, and a repulsive centre's field adds to it. Marcus's is (released − λ)²/4λ, for the mean relaxation energy λ, where the two are within twofold. A capture is inverted if it releases more than the final charge's relaxation energy. Light's energies are vertical ones, between the level and that band's edge. They're given where they lie in the gap and both charges keep the carrier on the defect, and don't show that it glows. A width is at half height, for a Gaussian. It takes one vibration along the line for all those in the cell, and so is narrower than they would give wherever soft and stiff ones both take part. A cross-section is for direct capture by many phonons alone, into one final structure, and is the coefficient over √(3kT/m), with the density-of-states mass. It leaves out capture through excited or hydrogen-like states, other vibrations, Auger capture and light, so a real one can be far larger. The carrier is taken to be in its band, though many oxides trap holes by themselves. A host's atom between the sites, with an empty site beside it, has sometimes just swung aside by about 1 Å, with its bonds whole. A small v is a vacancy.", "notes_with_values_in_HSE06_unless_they_name_another_method": ["Some of these results are doubtful; see the notes after them."], "band_gap_eV": {"HSE06": 8.11, "DD-r²SCAN": 10.15, "HISS": 9.45, "r²SCAN": 7.15}, "level_above_valence_band_eV": {"HSE06": 3.5, "DD-r²SCAN": 4.44, "HISS": 4.14, "r²SCAN": 2.47}, "distance_between_the_minima_u½Å": {"HSE06": 3.4, "DD-r²SCAN": 3.53, "HISS": 3.55, "r²SCAN": 3.32}, "longest_move_of_an_atom_Å": {"HSE06": 0.59, "DD-r²SCAN": 0.62, "HISS": 0.62, "r²SCAN": 0.58}, "part_of_each_relaxation_energy_from_ions_beyond_the_cell_eV": 0.39, "states": [{"charge": 3, "net_spin_μB": 0, "structure_in_HSE06": "One C lies 0.89 Å from a 6-fold site of Al, with 1 C at 1.41 Å, 2 O at 1.42 to 1.43 Å and 1 Al at 2.23 Å. One C lies 0.56 Å from a 6-fold site of Al, with 2 O at 1.30 to 1.31 Å and 1 C at 1.41 Å. A 4-fold site of O is empty, 1.51 Å from the C and 2.03 Å from the C. Those two atoms are 1.41 Å apart.", "relaxation_energy_eV": {"HSE06": 2.99, "DD-r²SCAN": 3.21, "HISS": 3.3, "r²SCAN": 2.65}, "phonon_energy_meV": {"HSE06": 83, "DD-r²SCAN": 85, "HISS": 87, "r²SCAN": 78}, "Huang_Rhys_factor": {"HSE06": 35.0, "DD-r²SCAN": 37.0, "HISS": 37.0, "r²SCAN": 33.0}}, {"charge": 2, "net_spin_μB": 1, "structure_in_HSE06": "One C lies between the sites, with 1 O at 1.42 Å, 1 C at 1.44 Å and 1 Al at 2.21 Å. One C lies 0.65 Å from a 6-fold site of Al, with 2 O at 1.29 to 1.30 Å and 1 C at 1.44 Å. A 4-fold site of O is empty, 1.07 Å from the C and 1.93 Å from the C. Those two atoms are 1.44 Å apart.", "relaxation_energy_eV": {"HSE06": 2.06, "DD-r²SCAN": 2.2, "HISS": 2.14, "r²SCAN": 2.16}, "phonon_energy_meV": {"HSE06": 49, "DD-r²SCAN": 51, "HISS": 51, "r²SCAN": 49}, "Huang_Rhys_factor": {"HSE06": 38.0, "DD-r²SCAN": 39.0, "HISS": 38.0, "r²SCAN": 40.0}}], "electron_capture": {"reaction": "C_Al–C_O(+3) + e⁻ → C_Al–C_O(+2)", "centre": "attractive", "energy_released_eV": {"HSE06": 4.61, "DD-r²SCAN": 5.71, "HISS": 5.31, "r²SCAN": 4.68}, "barrier_on_the_curves_eV": {"HSE06": "over 2.5", "DD-r²SCAN": "over 2.5", "HISS": "over 2.5", "r²SCAN": "over 2.5"}, "Marcus's_barrier_eV": {"HSE06": 0.43, "DD-r²SCAN": 0.83, "HISS": 0.62, "r²SCAN": 0.54}, "emitted_light_eV": {"HSE06": 2.55, "DD-r²SCAN": 3.51, "HISS": 3.17, "r²SCAN": 2.53}, "its_width_at_0_K_eV": {"HSE06": 0.55, "DD-r²SCAN": 0.56, "HISS": 0.56, "r²SCAN": 0.56}, "absorbed_light_that_frees_the_carrier_eV": {"HSE06": 7.61, "DD-r²SCAN": 8.93, "HISS": 8.61}, "doubts_on_the_cross_section": "An attractive centre often captures much faster through its hydrogen-like states.", "direct_multiphonon_cross_section_at_300_K_cm²": {"HSE06": "under 1e-24", "DD-r²SCAN": "under 1e-24", "HISS": "under 1e-24", "r²SCAN": "under 1e-24"}, "in_HSE06": {"coupling_eV_per_u½Å": 0.031, "coupling_taken_at": "C_Al–C_O(+2)", "Sommerfeld_factor_at_300_K": 30.0}}, "hole_capture": {"reaction": "C_Al–C_O(+2) + h⁺ → C_Al–C_O(+3)", "centre": "repulsive", "energy_released_eV": {"HSE06": 3.5, "DD-r²SCAN": 4.44, "HISS": 4.14, "r²SCAN": 2.47}, "barrier_on_the_curves_eV": {"HSE06": 0.06, "r²SCAN": 0.01}, "Marcus's_barrier_eV": {"HSE06": 0.09, "DD-r²SCAN": 0.28, "HISS": 0.19, "r²SCAN": 0.0}, "emitted_light_eV": {"HSE06": 0.51, "DD-r²SCAN": 1.22, "HISS": 0.84}, "its_width_at_0_K_eV": {"DD-r²SCAN": 0.71}, "absorbed_light_that_frees_the_carrier_eV": {"HSE06": 5.57, "DD-r²SCAN": 6.64, "HISS": 6.28, "r²SCAN": 4.63}, "doubts_on_the_cross_section": "With the coupling at C_Al–C_O(+2) instead, HSE06 gives 1.1e-23 cm². A point charge overstates the repulsion of so heavy or weakly screened a carrier.", "direct_multiphonon_cross_section_at_300_K_cm²": {"HSE06": 7.7e-21, "DD-r²SCAN": 4.9e-23, "HISS": 1.2e-21, "r²SCAN": 2.3e-20}, "its_range_among_the_hybrids_in_decades": 2.2, "in_HSE06": {"coupling_eV_per_u½Å": 0.013, "coupling_taken_at": "C_Al–C_O(+3)", "Sommerfeld_factor_at_300_K": 5.9e-06, "coefficient_at_300_K_cm³_per_s": 6.1e-14, "cross_section_cm²": {"150 K": 1.8e-22, "450 K": 4.8e-20}, "its_activation_energy_near_300_K_eV": 0.13}}, "agreement_between_methods": {"the_level_lies": {"in the gap's lower half": "HSE06, DD-r²SCAN, HISS and r²SCAN"}, "the_lower_barrier_on_the_curves_is": {"the hole's": "HSE06, DD-r²SCAN, HISS and r²SCAN"}, "the_electron's_capture_is": {"inverted": "HSE06, DD-r²SCAN, HISS and r²SCAN"}, "the_hole's_capture_is": {"inverted": "HSE06, DD-r²SCAN and HISS", "not inverted": "r²SCAN"}, "range_of_λ_among_the_hybrids_as_percent_of_its_mean": 7}, "atoms_in_HSE06": {"orbital_that_takes_the_carrier": "By Löwdin's projections at x = 0.4 and one k-point, which can make like atoms differ, it has 31% on C2 (mostly p), 22% on C1 (mostly p), 16% on O4 (mostly p), 8% on O1 (mostly p) and 6% on O2 (mostly p), and 0% on the half of the atoms that is furthest from the defect.", "bonds_and_near_distances_that_change_most_Å_from_+3_to_+2": ["O4–C1 1.429 → 2.287", "Al6–O4 2.112 → 1.785", "O4–Al4 2.056 → 1.860", "Al4–O3 2.106 → 2.267", "O6–Al2 1.881 → 2.034", "O2–Al5 2.177 → 2.278"], "columns": "atom | place at x = 0, in Å from the defect's middle | move to x = 1, in Å | moments at x = 0 and 1, in μB | Bader charges likewise", "nearest_atoms": ["C1 | -0.09 0.03 -0.69 | -0.27 0.30 0.43 | 0.00 0.46 | 0.65 0.01", "C2 | 1.04 0.05 0.14 | -0.09 0.10 0.14 | 0.00 0.09 | 1.52 1.52", "O1 | 1.49 1.21 0.51 | 0.07 0.07 0.01 | 0.00 0.05 | -1.43 -1.42", "O2 | 1.53 -1.09 0.56 | -0.08 0.09 0.06 | 0.00 0.02 | -1.44 -1.43", "O3 | -0.11 1.18 -1.52 | -0.11 0.05 0.18 | 0.00 0.06 | -1.45 -1.44", "O4 | -0.13 -1.09 -1.58 | 0.05 -0.24 -0.23 | 0.00 0.12 | -1.43 -1.63", "Al1 | -1.75 1.57 1.50 | 0.05 -0.06 -0.07 | 0.00 0.03 | 2.56 2.56", "Al2 | -1.80 -1.40 -0.82 | 0.18 0.04 -0.08 | 0.00 0.04 | 2.58 2.57", "Al3 | -1.76 -1.43 1.99 | 0.00 0.00 -0.04 | 0.00 0.00 | 2.57 2.58", "O5 | 2.23 0.00 -1.78 | -0.03 0.01 0.05 | 0.00 0.00 | -1.65 -1.68", "O6 | -3.07 -1.28 0.57 | 0.02 -0.02 -0.02 | 0.00 0.00 | -1.74 -1.73", "Al4 | 0.80 0.03 -3.03 | -0.05 -0.11 0.12 | 0.00 0.01 | 2.59 2.59", "Al5 | 3.14 -1.28 -0.89 | -0.02 0.00 0.00 | 0.00 0.00 | 2.59 2.59", "Al6 | 0.74 -2.77 -2.52 | -0.04 0.00 0.01 | 0.00 0.01 | 2.59 2.59"]}, "curves_in_HSE06": {"columns": "x | Q in u½Å | the cell's energy in eV above its own minimum, of C_Al–C_O(+3) | of C_Al–C_O(+2). Brackets mark a point that the curve leaves out, as one charge's electrons are changing their state there or before it, and a dash one that wasn't obtained.", "points": ["-0.40 | -1.36 | 2.658 | 5.012", "-0.32 | -1.07 | 1.447 | 3.692", "-0.22 | -0.76 | 0.626 | 2.733", "-0.16 | -0.55 | 0.290 | 2.288", "0.00 | 0.00 | 0.000 | 1.669", "0.20 | 0.68 | 0.255 | 1.336", "0.40 | 1.36 | 0.767 | 0.951", "0.60 | 2.04 | 1.345 | 0.474", "0.80 | 2.72 | 1.948 | 0.125", "1.00 | 3.40 | 2.600 | 0.000", "1.21 | 4.12 | 3.404 | 0.159", "1.41 | 4.79 | 4.305 | 0.625", "1.60 | 5.43 | 5.405 | 1.435", "1.78 | 6.05 | 6.798 | 2.648"]}, "host_crystal": {"primitive_cell_Å": ["-4.7596 0.0000 0.0000", "2.3798 -4.1219 0.0000", "-2.3798 1.3740 4.3321"], "supercell_matrix": [[-2, -3, -1], [0, 2, -1], [3, 0, -1]], "nearest_image_Å": 12.7, "means_over_directions_in_r²SCAN": {"optical_permittivity": 3.1, "static_permittivity": 10.1, "mean_longitudinal_optical_phonon_meV": 108}, "masses_of_one_band_and_valley_in_HSE06": {"electron": {"density_of_states": 0.38, "harmonic_mean": 0.38}, "hole": {"density_of_states": 2.1, "harmonic_mean": 0.9}}}, "notes_on_the_results": {"notes_with_values_in_HSE06_unless_they_name_another_method": ["This C_Al–C_O(+3) lies 0.08 eV above the lowest that was found at that charge, and so is metastable. The level between the two charges' lowest states is at 3.58 eV from the valence band's edge.", "In C_Al–C_O(+2), C has left its site.", "C_Al–C_O(+2) is never the lowest charge (a negative U), by at least 0.50 eV: +3 and 0 are equal at 3.09 eV from the valence band's edge.", "In HSE06, DD-r²SCAN, HISS and r²SCAN the bound on the electron's barrier holds only on this straight line. Two parabolas with the mean relaxation energy would cross at under half that height, so a bent path may be far lower.", "In DD-r²SCAN the carrier moves to other atoms on the way to the conduction band, and the curves follow it. Its first orbital might give a lower barrier.", "In DD-r²SCAN and HISS an atom moves by over 0.6 Å, so one straight vibration describes the change only roughly."]}, "run_times": ["HSE06 relaxation and search for lower electronic states in our DFT code, 4 runs (190 atoms): 17 to 28 s each on one H100.", "HSE06 in our DFT code: both charges' relaxations, the points of both curves, and the searches for lower electronic states (190 atoms): 161 s on one H100.", "HSE06 relaxation of the perfect supercell, and band edges in the primitive cell, in our DFT code (190 atoms): 22 s on one H200.", "HSE06 electron–phonon couplings with the band edges in our DFT code (190 atoms): 107 s on one H100.", "DD-r²SCAN in our DFT code: both charges' relaxations, the points of both curves, and the searches for lower electronic states (190 atoms): 259 s on one H100.", "DD-r²SCAN relaxation of the perfect supercell, and band edges in the primitive cell, in our DFT code (190 atoms): 14 s on one H200.", "HISS in our DFT code: both charges' relaxations, the points of both curves, and the searches for lower electronic states (190 atoms): 215 s on one H100.", "HISS relaxation of the perfect supercell, and band edges in the primitive cell, in our DFT code (190 atoms): 28 s on one H200.", "r²SCAN in our DFT code: both charges' relaxations, the points of both curves, and the searches for lower electronic states (190 atoms): 653 s on 32 vCPUs (Intel Xeon 6975P-C).", "r²SCAN relaxation of the perfect supercell, and band edges in the primitive cell, in our DFT code (190 atoms): 12 s on 32 vCPUs (AMD EPYC)."]}